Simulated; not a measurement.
{"material": "Ti₃Sb on 6H-SiC(000-1)", "family": "contacts to silicon carbide", "design": {"semiconductor": "6H-SiC", "face": "(000-1)", "contact": "Ti3Sb"}, "name": "Ti₃Sb on 6H-SiC(000-1)", "semiconductor": "6H-SiC", "semiconductor_face": "(000-1)", "contact": "Ti3Sb", "contact_structure": "relaxed from COD 1531827", "contact_space_group": "Pm-3n", "spin": "none, so any magnetic order is left out", "terminating_element": null, "segregated_element": null, "method": "Periodic cells of alternating semiconductor and contact, each with two interfaces and its own orientation of the contact, which takes the strain. The learned potential PET-MAD chose each cell's endings and arrangement. Our DFT code then relaxed all but the semiconductor's middle in r²SCAN (PAW, 480 eV). A barrier joins r²SCAN's Fermi level to the bulk's HSE06 band edges through the electrostatic potential in that middle, with spin–orbit coupling in the valence edge. It is the named face's, and the interface energy is the mean of that face's and the opposite one's. The interface energy is against the bulk semiconductor and the strained contact, whose strain energy is the learned potential's, at the chemical potentials given, which are in the middle of any range that is left free, and against the pure element for any added atoms. That with no reservoir has each cell at the potentials that favour it least, of those that the two crystals allow. A relaxation has settled once its forces are under 0.12 eV/Å and the next step promises under 0.03 eV, or once they are under 0.35 eV/Å and two steps have gained under 0.03 eV.", "check_against_measurements": {"summary": "This method failed its comparison with measurements on such contacts. Against 8 published barriers of cleanly laid or reacted contacts on bare 6H-SiC, it was 0.39 eV off (root mean square), and 0.18 eV too high on average. Seven more, on oxygen-covered 3C-SiC, were 0.71 eV too low. Over all 15, the difference between two contacts was 0.51 eV off, which is worse than the 0.41 eV of predicting none, and had the right sign in only 12 of 23 pairs that differ by 0.2 eV or more. Most compounds, and interface energies, are unchecked. The calculated gaps are 0.11 to 0.14 eV under the measured ones in Hara's thesis (Kyoto University). So these values are this method's, and aren't known to be a real contact's.", "properties": {}}, "notes": ["with one cell, the barrier is that of the arrangement found, and another search could give a different one", "on this polar face the barrier is rough, as the potential's slope in the semiconductor's middle is followed in a straight line to the face", "every interface is clean and at 0 K; the search lets the outer 3 to 4 Å of each crystal mix, which for a reactive metal can take up most or all of the contact, as that may be only 11 Å thick", "the search is short and can miss the lowest arrangement, and the barriers have no image lowering or band bending", "the k-mesh is shifted to leave out the zone's centre, so states at a band's very edge aren't sampled; a negative barrier means that the Fermi level lies in the band, and its size is rough", "VASP supplied the band edges' small steps from the k-mesh to the true extrema, and the spin–orbit shift", "the search could add or remove outer atoms, so the element that meets the contact needn't be the one that usually ends this face"], "electron_barrier_eV": 0.67, "hole_barrier_eV": 2.24, "hse06_band_gap_eV": 2.91, "interface_energy_J_per_m2": 0.94, "interface_energy_with_no_reservoir_J_per_m2": 1.12, "values_are": "means over the cells", "cells_without_a_result": 0, "barrier_standard_error_eV": 0.27, "barrier_standard_error_is": "from the 0.27 eV by which such a contact's cells usually scatter", "chemical_potentials_against_the_elements_eV": {"Si": -0.36, "C": -0.36, "Ti": -0.29, "Sb": -0.87}, "cells": [{"contact_face": "(210)", "contact_strains_percent": [5.8, 2.5], "area_angstrom2": 65.6, "formula": "C72Sb11Si72Ti38", "electron_barrier_eV": 0.67, "hole_barrier_eV": 2.24, "interface_energy_J_per_m2": 0.94, "rough_electron_barrier_at_the_opposite_face_eV": 0.69, "k_mesh": [6, 2, 1], "largest_force_eV_per_angstrom": 0.096, "relaxation_settled": true, "thickest_mixed_layer_angstrom": 0.0, "contact_atoms": 49, "contact_atoms_over_3.6_angstrom_from_the_semiconductors": 33, "structure_from_the_learned_potential": {"lattice_angstrom": [[4.615, 2.664, 0.0], [-6.153, 10.658, 0.0], [-2.931, 0.563, 36.263]], "species": ["Ti", "Ti", "Ti", "Ti", "Sb", "Ti", "Ti", "Sb", "Sb", "Ti", "Ti", "Ti", "Ti", "Ti", "Ti", "Ti", "Si", "Si", "Si", "Si", "Si", "Si", "Si", "Si", "C", "C", "C", "C", "C", "C", "C", "C", "Si", "Si", "Si", "Si", "Si", "Si", "Si", "Si", "C", "C", "C", "C", "C", "C", "C", "C", "Si", "Si", "Si", "Si", "Si", "Si", "Si", "Si", "C", "C", "C", "C", "C", "C", "C", "C", "Si", "Si", "Si", "Si", "Si", "Si", "Si", "Si", "C", "C", "C", "C", "C", "C", "C", "C", "Si", "Si", "Si", "Si", "Si", "Si", "Si", "Si", "C", "C", "C", "C", "C", "C", "C", "C", "Si", "Si", "Si", "Si", "Si", "Si", "Si", "Si", "C", "C", "C", "C", "C", "C", "C", "C", "Si", "Si", "Si", "Si", "Si", "Si", "Si", "Si", "C", "C", "C", "C", "C", "C", "C", "C", "Si", "Si", "Si", "Si", "Si", "Si", "Si", "Si", "C", "C", "C", "C", "C", "C", "C", "C", "Si", "Si", "Si", "Si", "Si", "Si", "Si", "Si", "C", "C", "C", "C", "C", "C", "C", "C", "Ti", "Ti", "Ti", "Ti", "Ti", "Ti", "Ti", "Sb", "Sb", "Ti", "Ti", "Sb", "Ti", "Ti", "Ti", "Ti", "Sb", "Ti", "Ti", "Ti", "Sb", "Ti", "Ti", "Ti", "Sb", "Ti", "Ti", "Ti", "Sb", "Ti", "Ti", "Ti", "Sb"], "cartesian_positions_angstrom": [[-1.626, 13.177, -15.2], [-1.566, 4.794, -15.11], [0.736, 6.109, -15.011], [-1.903, 8.155, -14.915], [-3.285, 10.761, -14.81], [1.498, 2.804, -14.71], [-0.264, 10.913, -14.502], [-1.261, 2.267, -14.229], [-1.22, 6.367, -12.925], [0.273, 8.872, -12.5], [1.382, 0.846, -12.415], [-3.029, 8.901, -12.372], [-1.726, 11.595, -12.366], [1.691, 6.266, -12.272], [0.002, 3.68, -12.255], [2.971, 3.433, -12.134], [-1.514, 9.75, -10.417], [-4.627, 9.762, -10.417], [-3.051, 7.093, -10.381], [-0.011, 1.782, -10.369], [0.015, 7.133, -10.353], [-3.114, 12.373, -10.336], [-1.522, 4.487, -10.324], [1.52, 4.476, -10.312], [-3.071, 8.882, -9.807], [-1.539, 11.52, -9.795], [0.016, 8.899, -9.764], [3.058, 3.536, -9.771], [-4.654, 11.52, -9.76], [-0.004, 3.558, -9.741], [1.551, 6.248, -9.738], [-1.514, 6.251, -9.714], [-3.072, 8.884, -7.894], [-1.538, 11.539, -7.886], [3.07, 3.546, -7.87], [0.007, 8.889, -7.863], [-4.63, 11.536, -7.865], [-0.002, 3.556, -7.85], [-1.529, 6.231, -7.84], [1.541, 6.23, -7.845], [-3.079, 10.656, -7.274], [-4.611, 8.002, -7.269], [-1.547, 13.312, -7.261], [1.534, 2.657, -7.258], [3.076, 5.324, -7.254], [-1.536, 8.01, -7.252], [-3.074, 5.339, -7.242], [0.007, 5.332, -7.24], [-4.611, 7.998, -5.356], [-3.076, 10.657, -5.358], [-3.075, 5.333, -5.341], [-1.537, 8.002, -5.348], [-1.538, 2.662, -5.346], [0.003, 5.33, -5.34], [-0.001, -0.004, -5.35], [1.539, 2.662, -5.349], [-1.538, 11.543, -4.729], [1.538, 0.885, -4.729], [0.002, 8.887, -4.724], [-3.077, 8.884, -4.726], [1.541, 6.218, -4.722], [-1.536, 6.222, -4.723], [3.077, 3.55, -4.726], [0.001, 3.55, -4.724], [-1.538, 11.546, -2.831], [1.538, 0.888, -2.831], [0.0, 8.882, -2.831], [-3.077, 8.882, -2.831], [1.538, 6.217, -2.831], [-1.538, 6.217, -2.831], [3.077, 3.553, -2.831], [0.0, 3.553, -2.831], [-3.077, 12.434, -2.204], [0.0, 1.776, -2.204], [-1.538, 9.77, -2.204], [-4.615, 9.77, -2.204], [0.0, 7.105, -2.204], [-3.077, 7.105, -2.204], [1.538, 4.441, -2.204], [-1.538, 4.441, -2.204], [-3.077, 12.434, -0.317], [0.0, 1.776, -0.317], [-1.538, 9.77, -0.317], [-4.615, 9.77, -0.317], [0.0, 7.105, -0.317], [-3.077, 7.105, -0.317], [1.538, 4.441, -0.317], [-1.538, 4.441, -0.317], [-4.615, 7.993, 0.307], [-3.077, 10.658, 0.307], [-3.077, 5.329, 0.307], [-1.538, 7.993, 0.307], [-1.538, 2.664, 0.307], [0.0, 5.329, 0.307], [0.0, 0.0, 0.307], [1.538, 2.664, 0.307], [-4.615, 7.993, 2.2], [-3.077, 10.658, 2.2], [-3.077, 5.329, 2.2], [-1.538, 7.993, 2.2], [-1.538, 2.664, 2.2], [0.0, 5.329, 2.2], [0.0, 0.0, 2.2], [1.538, 2.664, 2.2], [-3.077, 12.434, 2.831], [0.0, 1.776, 2.831], [-1.538, 9.77, 2.831], [-4.615, 9.77, 2.831], [0.0, 7.105, 2.831], [-3.077, 7.105, 2.831], [1.538, 4.441, 2.831], [-1.538, 4.441, 2.831], [-3.075, 12.436, 4.713], [-0.001, 1.777, 4.713], [-1.537, 9.765, 4.714], [-4.614, 9.77, 4.709], [-0.002, 7.099, 4.717], [-3.077, 7.099, 4.715], [1.537, 4.44, 4.717], [-1.539, 4.436, 4.714], [-1.536, 11.548, 5.342], [1.537, 0.893, 5.344], [0.0, 8.874, 5.352], [-3.081, 8.88, 5.34], [1.54, 6.213, 5.354], [-1.54, 6.205, 5.349], [3.078, 3.555, 5.358], [0.0, 3.549, 5.353], [1.543, 0.897, 7.212], [-1.531, 11.544, 7.214], [-3.088, 8.869, 7.214], [0.004, 3.557, 7.228], [3.083, 3.563, 7.236], [-1.547, 6.196, 7.229], [1.541, 6.218, 7.235], [-0.013, 8.86, 7.237], [-3.076, 10.67, 7.817], [-1.568, 7.967, 7.827], [-0.011, 10.644, 7.854], [0.01, 0.003, 7.857], [0.016, 5.32, 7.858], [1.545, 2.671, 7.867], [-1.53, 2.673, 7.88], [1.532, 7.98, 7.882], [-3.064, 10.658, 9.678], [-1.609, 7.927, 9.71], [0.058, 0.023, 9.728], [1.539, 2.688, 9.741], [0.01, 10.604, 9.745], [0.019, 5.336, 9.743], [-1.514, 2.695, 9.768], [1.51, 8.004, 9.789], [-3.098, 8.928, 10.339], [-0.111, 8.803, 10.339], [-1.524, 11.537, 10.404], [-1.505, 6.165, 10.401], [3.12, 3.585, 10.417], [1.571, 0.902, 10.422], [0.025, 3.565, 10.461], [1.536, 6.224, 10.474], [3.158, 1.852, 11.752], [-4.579, 9.639, 11.93], [-1.63, 9.708, 11.92], [1.661, 4.445, 11.981], [-1.568, 4.435, 12.017], [0.135, 1.825, 12.06], [-0.205, 7.119, 12.101], [-3.377, 6.97, 12.749], [-3.255, 11.03, 13.886], [0.256, 5.085, 14.152], [-1.426, 13.167, 14.326], [-1.322, 2.54, 14.436], [-2.69, 5.135, 14.609], [-0.698, 9.858, 14.731], [-3.014, 8.542, 14.861], [1.645, 2.775, 14.769], [-0.73, 7.152, 15.802], [-3.287, 11.512, 16.502], [-3.432, 6.456, 16.852], [-0.732, 4.33, 16.749], [-4.987, 9.114, 16.878], [1.581, 5.667, 16.773], [-0.352, 1.006, 16.796], [-1.994, 9.291, 17.348], [1.628, 2.938, 17.943], [-0.904, 7.271, 18.635], [-1.01, 2.216, 19.087], [-4.476, 10.875, 19.146], [-2.53, 4.766, 19.074], [-2.174, 12.2, 19.162], [-4.094, 7.418, 19.133], [0.386, 5.017, 19.413], [-2.178, 9.386, 20.19]]}, "structure_relaxed_in_r2scan": {"lattice_angstrom": [[4.615, 2.664, 0.0], [-6.153, 10.658, 0.0], [-2.948, 0.612, 36.24]], "species": ["Ti", "Ti", "Ti", "Ti", "Sb", "Ti", "Ti", "Sb", "Sb", "Ti", "Ti", "Ti", "Ti", "Ti", "Ti", "Ti", "Si", "Si", "Si", "Si", "Si", "Si", "Si", "Si", "C", "C", "C", "C", "C", "C", "C", "C", "Si", "Si", "Si", "Si", "Si", "Si", "Si", "Si", "C", "C", "C", "C", "C", "C", "C", "C", "Si", "Si", "Si", "Si", "Si", "Si", "Si", "Si", "C", "C", "C", "C", "C", "C", "C", "C", "Si", "Si", "Si", "Si", "Si", "Si", "Si", "Si", "C", "C", "C", "C", "C", "C", "C", "C", "Si", "Si", "Si", "Si", "Si", "Si", "Si", "Si", "C", "C", "C", "C", "C", "C", "C", "C", "Si", "Si", "Si", "Si", "Si", "Si", "Si", "Si", "C", "C", "C", "C", "C", "C", "C", "C", "Si", "Si", "Si", "Si", "Si", "Si", "Si", "Si", "C", "C", "C", "C", "C", "C", "C", "C", "Si", "Si", "Si", "Si", "Si", "Si", "Si", "Si", "C", "C", "C", "C", "C", "C", "C", "C", "Si", "Si", "Si", "Si", "Si", "Si", "Si", "Si", "C", "C", "C", "C", "C", "C", "C", "C", "Ti", "Ti", "Ti", "Ti", "Ti", "Ti", "Ti", "Sb", "Sb", "Ti", "Ti", "Sb", "Ti", "Ti", "Ti", "Ti", "Sb", "Ti", "Ti", "Ti", "Sb", "Ti", "Ti", "Ti", "Sb", "Ti", "Ti", "Ti", "Sb", "Ti", "Ti", "Ti", "Sb"], "cartesian_positions_angstrom": [[-1.633, 13.169, -15.129], [-1.567, 4.778, -15.103], [0.758, 6.067, -14.999], [-1.97, 8.14, -14.923], [-3.269, 10.738, -14.828], [1.498, 2.758, -14.721], [-0.269, 10.917, -14.504], [-1.27, 2.269, -14.222], [-1.162, 6.396, -12.935], [0.42, 8.883, -12.779], [1.411, 0.841, -12.445], [-2.991, 8.911, -12.379], [-1.728, 11.649, -12.395], [1.678, 6.25, -12.261], [0.035, 3.653, -12.224], [2.985, 3.427, -12.123], [-1.502, 9.754, -10.435], [-4.628, 9.781, -10.436], [-3.093, 7.064, -10.415], [0.019, 1.777, -10.388], [-0.01, 7.148, -10.379], [-3.104, 12.366, -10.34], [-1.525, 4.495, -10.337], [1.537, 4.463, -10.332], [-3.074, 8.868, -9.82], [-1.529, 11.519, -9.778], [-0.006, 8.887, -9.716], [3.078, 3.532, -9.766], [-4.633, 11.52, -9.72], [-0.004, 3.564, -9.744], [1.534, 6.249, -9.76], [-1.533, 6.251, -9.718], [-3.073, 8.879, -7.906], [-1.534, 11.536, -7.883], [3.074, 3.545, -7.876], [-0.002, 8.886, -7.846], [-4.625, 11.534, -7.851], [-0.004, 3.556, -7.861], [-1.539, 6.232, -7.85], [1.532, 6.229, -7.863], [-3.075, 10.65, -7.261], [-4.608, 8.001, -7.253], [-1.548, 13.311, -7.248], [1.534, 2.66, -7.249], [3.071, 5.326, -7.256], [-1.545, 8.005, -7.236], [-3.076, 5.333, -7.233], [0.0, 5.332, -7.24], [-4.612, 7.999, -5.353], [-3.075, 10.654, -5.357], [-3.077, 5.33, -5.344], [-1.543, 8.0, -5.346], [-1.541, 2.663, -5.353], [0.001, 5.33, -5.346], [-0.004, -0.004, -5.351], [1.536, 2.663, -5.352], [-1.54, 11.544, -4.722], [1.538, 0.886, -4.724], [-0.001, 8.885, -4.72], [-3.079, 8.884, -4.717], [1.539, 6.217, -4.717], [-1.538, 6.22, -4.718], [3.074, 3.552, -4.721], [-0.002, 3.551, -4.721], [-1.538, 11.546, -2.831], [1.538, 0.888, -2.831], [0.0, 8.882, -2.831], [-3.077, 8.882, -2.831], [1.538, 6.217, -2.831], [-1.538, 6.217, -2.831], [3.077, 3.553, -2.831], [0.0, 3.553, -2.831], [-3.077, 12.434, -2.204], [0.0, 1.776, -2.204], [-1.538, 9.77, -2.204], [-4.615, 9.77, -2.204], [0.0, 7.105, -2.204], [-3.077, 7.105, -2.204], [1.538, 4.441, -2.204], [-1.538, 4.441, -2.204], [-3.077, 12.434, -0.317], [0.0, 1.776, -0.317], [-1.538, 9.77, -0.317], [-4.615, 9.77, -0.317], [0.0, 7.105, -0.317], [-3.077, 7.105, -0.317], [1.538, 4.441, -0.317], [-1.538, 4.441, -0.317], [-4.615, 7.993, 0.307], [-3.077, 10.658, 0.307], [-3.077, 5.329, 0.307], [-1.538, 7.993, 0.307], [-1.538, 2.664, 0.307], [0.0, 5.329, 0.307], [0.0, 0.0, 0.307], [1.538, 2.664, 0.307], [-4.615, 7.993, 2.2], [-3.077, 10.658, 2.2], [-3.077, 5.329, 2.2], [-1.538, 7.993, 2.2], [-1.538, 2.664, 2.2], [0.0, 5.329, 2.2], [0.0, 0.0, 2.2], [1.538, 2.664, 2.2], [-3.077, 12.434, 2.831], [0.0, 1.776, 2.831], [-1.538, 9.77, 2.831], [-4.615, 9.77, 2.831], [0.0, 7.105, 2.831], [-3.077, 7.105, 2.831], [1.538, 4.441, 2.831], [-1.538, 4.441, 2.831], [-3.077, 12.435, 4.72], [-0.002, 1.777, 4.718], [-1.539, 9.767, 4.719], [-4.616, 9.771, 4.714], [-0.001, 7.102, 4.72], [-3.079, 7.101, 4.719], [1.539, 4.441, 4.721], [-1.538, 4.437, 4.717], [-1.537, 11.549, 5.343], [1.534, 0.892, 5.346], [-0.002, 8.877, 5.35], [-3.083, 8.882, 5.339], [1.541, 6.216, 5.35], [-1.539, 6.207, 5.344], [3.077, 3.553, 5.359], [0.001, 3.549, 5.351], [1.54, 0.896, 7.228], [-1.533, 11.544, 7.227], [-3.09, 8.87, 7.224], [0.004, 3.557, 7.237], [3.082, 3.56, 7.25], [-1.547, 6.203, 7.231], [1.541, 6.221, 7.239], [-0.012, 8.865, 7.242], [-3.079, 10.67, 7.824], [-1.567, 7.972, 7.829], [-0.012, 10.646, 7.86], [0.007, 0.0, 7.867], [0.015, 5.322, 7.853], [1.543, 2.67, 7.876], [-1.533, 2.674, 7.881], [1.533, 7.986, 7.876], [-3.072, 10.65, 9.693], [-1.591, 7.937, 9.718], [0.038, 0.008, 9.751], [1.533, 2.686, 9.764], [0.007, 10.607, 9.759], [0.011, 5.344, 9.743], [-1.525, 2.697, 9.776], [1.512, 8.002, 9.786], [-3.097, 8.917, 10.328], [-0.086, 8.809, 10.331], [-1.536, 11.523, 10.397], [-1.509, 6.173, 10.378], [3.111, 3.585, 10.411], [1.56, 0.892, 10.411], [0.014, 3.572, 10.445], [1.53, 6.23, 10.453], [3.114, 1.846, 11.746], [-4.59, 9.689, 11.906], [-1.641, 9.698, 11.889], [1.625, 4.441, 11.942], [-1.545, 4.426, 11.994], [0.079, 1.82, 11.991], [-0.199, 7.094, 12.092], [-3.342, 6.985, 12.745], [-3.166, 11.012, 13.881], [0.238, 5.065, 14.127], [-1.355, 13.198, 14.316], [-1.326, 2.546, 14.412], [-2.603, 5.147, 14.598], [-0.66, 9.894, 14.704], [-2.983, 8.547, 14.886], [1.682, 2.767, 14.637], [-0.655, 7.184, 15.776], [-3.306, 11.524, 16.486], [-3.337, 6.475, 16.841], [-0.723, 4.366, 16.729], [-4.995, 9.123, 16.864], [1.619, 5.686, 16.769], [-0.331, 0.998, 16.79], [-1.995, 9.283, 17.365], [1.637, 2.954, 17.933], [-0.896, 7.302, 18.628], [-1.024, 2.26, 19.047], [-4.491, 10.88, 19.109], [-2.525, 4.786, 19.062], [-2.182, 12.185, 19.145], [-4.135, 7.435, 19.123], [0.4, 5.038, 19.394], [-2.229, 9.396, 20.233]]}}], "notes_on_the_results": {"notes": ["the search could add or remove atoms at the chemical potentials given, as if from a reservoir, and the interface energy includes what that gained; had the two crystals been their only source, with pure elements left over, the same cells would give 1.12 J/m², or less if those elements reacted in turn"]}, "run_times": ["structure search with the learned potential PET-MAD (193 atoms): 809 s on 16 vCPUs (AMD EPYC).", "r²SCAN relaxation in our DFT code (193 atoms): 1,218 s on 16 vCPUs (Intel Xeon).", "r²SCAN single point in our DFT code (193 atoms): 773 s on 16 vCPUs (AMD EPYC)."]}